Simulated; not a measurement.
{"formula": "Ba2FeOsO6", "space_group": "R-3m", "property": "magnetic ground state among collinear orders", "method": {"name": "r²SCAN+U (U = 2.5 eV on Fe)", "program": "dft", "known_error": "On oxides and halides with a U in our tests, it told rightly whether a magnet has a net moment or is an antiferromagnet in 158 of 184, missed measured ordered moments by 0.3 μB on average, and gave an order to 10 of 11 that really have none. Its competing phases and elements may have used any of our builds. Put on one zero, their energies agreed within 0.13 meV per atom in nine of ten, but about one magnetic run in fifty ended in another state."}, "notes": ["The moments are spins alone, and a site's is that within a sphere whose radius is about 0.4 of its atom's shortest bond. That holds only a third to three quarters of a 4d or 5d ion's spin.", "A label such as Os1 counts that element's sites, in the structure's order.", "The values with spin–orbit coupling rest on a further run, with no atom moved and the spins started along c. All the others leave it out.", "With spin–orbit coupling a gap in r²SCAN+U is usually too narrow, so it needn't be nearer the real one than the gap without.", "The magnetic orders were compared without spin–orbit coupling, which is strong on Os, and can change which is lowest."], "caution": "Some of these results are doubtful; see the notes after them.", "values": {"magnetic_order": "ferrimagnetic", "kind_of_order_is_decided_in_this_method": true, "net_moment_μB_per_formula_unit": 2.0, "magnetisation_T": 0.17, "site_moments_μB": {"Fe": 3.84, "Os1": -1.22, "Os2": -1.27, "O1": -0.04}, "with_spin_orbit": {"sizes_of_spin_moments_μB": {"Fe": 3.84, "Os": 1.2}, "net_spin_moment_μB_per_formula_unit": 2.09}, "without_it_on_the_same_k_points": {"sizes_of_spin_moments_μB": {"Fe": 3.84, "Os": 1.24}, "net_spin_moment_μB_per_formula_unit": 2.0}, "list_of_orders": [{"order": "the ground state's order (spins opposed in all of the Fe–Os2 pairs at 2.69 Å and all of the Fe–Os1 pairs at 3.93 Å)", "energy_meV_per_magnetic_atom": -150}, {"order": "spins opposed in all of the Fe–Os2 pairs at 2.69 Å and 2/3 of the Fe–Os1 pairs at 3.93 Å", "energy_meV_per_magnetic_atom": -139}, {"order": "spins opposed in all of the Fe–Os2 pairs at 2.69 Å and half of the Fe–Os1 pairs at 3.93 Å", "energy_meV_per_magnetic_atom": -123}, {"order": "parallel spins", "energy_meV_per_magnetic_atom": 0}]}, "structure": {"cell": {"a": 5.771, "c": 28.448}, "sites": [["Ba", "6c", 0, 0, 0.1286], ["Ba", "6c", 0, 0, 0.2837], ["Fe", "6c", 0, 0, 0.4057], ["Os", "3a", 0, 0, 0], ["Os", "3b", 0, 0, 0.5], ["O", "18h", 0.1535, 0.8465, 0.4572], ["O", "18h", 0.1611, 0.8389, 0.0392]], "relaxed_in": "r²SCAN+U (U = 2.5 eV on Fe)", "starting_structure": "a calculated one from the Alexandria database"}, "ground_state": {"method": "r²SCAN+U", "program": "dft", "energy_above_hull_meV_per_atom": 7}, "notes_on_the_results": {"notes": ["By their coarse meshes of k-points, the list's energies can be several meV off.", "The crystal lies 7 meV per atom above another structure of this formula, one from our own calculations in space group Fm-3m.", "Spins are opposed in all of the Fe–Os2 pairs at 2.68 Å. The pairs that O bridges at over 140° are Fe–O–Os at 3.92 Å (174°), all opposed.", "This is the lowest state found from 16 collinear starts. The list's distances and energies, per Fe or Os atom, are from rougher runs with fewer k-points, on the structure relaxed from parallel spins. With the two compared states relaxed and with the full k-points, this state lies 157 meV per Fe or Os atom below parallel spins. Started afresh on this state's own structure, with no atom moved, parallel spins lie 165 meV per Fe or Os atom above it. The list leaves out further states, from −115 up. In the list, the state at 0 is a metal.", "The crystal has moments on Os, which has no U, and in our tests on such compounds the gap in r²SCAN+U was typically a third of HSE06's."]}}